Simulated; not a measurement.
{"formula": "BaLaNi2Ge4", "space_group": "Amm2", "property": "orbital make-up of the electronic states", "method": {"name": "r²SCAN, with Löwdin's projections of the states", "program": "our DFT code", "known_error": "In our tests on 61 crystals, our DFT code and VASP agreed within 0.05 eV on a centre and 1 point on a share nine times in ten, but another choice of orbitals often changes a share by 10 to 60% of itself, and typically moves a centre by 0.1 eV, or by 0.3 for an early metal's d and 0.7 for a metal's p."}, "notes": ["Our DFT code projects the states on free atoms' orbitals, made orthogonal by Löwdin's method, and our own script averages over energy, so counts and shares are approximate.", "A shell's centre is the mean energy of the middle 80% of its filled states, over all its element's atoms, and its marks are the means around their 10% and 90% points. Its count includes its share of the bonds, so a formally empty shell has one too.", "Energies are from the Fermi level, and states are counted down to −12 eV, or −17 for Ba 5p, La 5d, Ge 4s and Ge 4p. A shell may have gaps between its marks, so its centre is a mean and needn't be a level. Weight in a distant band can pull a mark far out, and the centre too.", "Densities of states are of both spins, and are converged to about 5%, except beside narrow peaks and in dips. Those at the Fermi level are averaged over about 0.1 eV, so beside a steep edge they take in its tail.", "The rest of the states lies in shells that aren't named, such as most elements' outer s, or in no orbital, as between the atoms. Most metals' empty p shells aren't projected on, so their neighbours' counts and shares take in part of that weight.", "The empty d shell of Ba is projected on for the shares, and not for the counts.", "The d shells of Ba and La are wide enough to take in part of the neighbours' states, so their weight in the filled states and at the Fermi level can be too high.", "The f shell of La is empty in the free atom, so its count is mixed in from other states, and its weight in the filled states and at the Fermi level depends much on the projection.", "These states are calculated without spin–orbit coupling, which would split Ba 5p."], "structure": {"cell": {"a": 4.261, "b": 4.439, "c": 17.312}, "sites": [["Ba", "2a", 0, 0, 0], ["La", "2b", 0.5, 0, 0.2184], ["Ni", "2a", 0, 0, 0.7887], ["Ni", "2b", 0.5, 0, 0.4201], ["Ge", "2a", 0, 0, 0.3553], ["Ge", "2a", 0, 0, 0.6538], ["Ge", "2b", 0.5, 0, 0.5682], ["Ge", "2b", 0.5, 0, 0.8536]], "relaxed_in": "r²SCAN", "starting_structure": "a calculated one from the Open Quantum Materials Database"}, "values": {"filled_shells": {"Ba 5p": {"electrons_per_atom": 5.9, "centre_eV": -12.98, "lower_mark_eV": -13.3, "upper_mark_eV": -10.7}, "La 5d": {"electrons_per_atom": 2.2, "centre_eV": -2.59, "lower_mark_eV": -8.5, "upper_mark_eV": -0.4}, "La 4f": {"electrons_per_atom": 0.2, "centre_eV": -1.72, "lower_mark_eV": -5.5, "upper_mark_eV": -0.2}, "Ni 3d": {"electrons_per_atom": 8.9, "centre_eV": -1.92, "lower_mark_eV": -3.1, "upper_mark_eV": -0.9}, "Ge 4s": {"electrons_per_atom": 1.5, "centre_eV": -8.44, "lower_mark_eV": -10.4, "upper_mark_eV": -4.3}, "Ge 4p": {"electrons_per_atom": 3.0, "centre_eV": -2.71, "lower_mark_eV": -7.0, "upper_mark_eV": -0.6}}, "states_at_the_fermi_level_per_eV_per_atom": 0.47, "mean_states_per_eV_per_atom_in_ranges_from_the_fermi_level": {"−1.5 to 0 eV": 0.82, "−0.3 to 0 eV": 0.55, "0 to 0.3 eV": 0.42, "0 to 1.5 eV": 0.36}, "shares_at_the_fermi_level_percent": {"Ge 4p": 33, "Ni 3d": 32, "La 5d": 14, "Ba 5d": 9, "Ge 4s": 5, "La 4f": 2, "the rest": 5}, "states_at_the_fermi_level_per_eV_per_atom_of_its_element": {"Ba 5d": 0.35, "La 5d": 0.51, "La 4f": 0.081, "Ni 3d": 0.61, "Ge 4s": 0.046, "Ge 4p": 0.31}}, "ground_state": {"method": "r²SCAN", "program": "our DFT code", "energy_above_hull_meV_per_atom": 55, "magnetic_order": "none"}, "notes_on_the_results": {"notes": ["Within 1.5 eV of the Fermi level the density of states, per eV and atom and averaged over about 0.1 eV, is highest (1.37) at −1.30 eV. Within 1.5 eV of the Fermi level it is lowest (0.28) at +0.95 eV."]}, "run_times": {"this_property": ["Our DFT code, r²SCAN single point with density of states, 2 runs (8 atoms, 8×8×8 k-mesh, 3,600-point k-mesh for the density of states): 59 to 91 s each on 16 vCPUs (AMD EPYC).", "Of these, the runs added for the analysis of the shells (methods run: r²SCAN) used 16 vCPU-minutes.", "Of these, the runs added for the analysis of the Fermi level (methods run: r²SCAN) used 24 vCPU-minutes.", "A calculation may also rest on runs that weren't added for it."]}}